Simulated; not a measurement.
{"material": "amorphous Hf₅₅Zr₄₅ oxide", "family": "optical oxide films and glasses", "design": {"base": "Zr", "second": "Hf", "second_percent": 55, "third": null, "third_percent": 0, "fourth": null, "fourth_percent": 0}, "nominal_atomic_percent": {"Hf": 18.33, "O": 66.67, "Zr": 15.0}, "method": "One cell of this glass, which learned potentials quenched from the melt and DFT then relaxed. One cell's values scatter about the glass's. Springs kept the hot anions from pairing. So fast a quench leaves more disorder than a real glass has, and the composition may really crystallise or unmix. VASP then calculated the cells in r²SCAN+rVV10 at one k-point, without spin. A cell counts as relaxed if no force is over 0.15 eV/Å. A learned potential proposes how the ions follow a strain or a field, and directions in which it slides are pinned. That can leave one cell's modulus a fifth too high. The moduli are Voigt's averages, an upper bound. Neighbours are counted within 1.32 times the cation's usual distance to its three nearest anions, and their means are over the cations. The mean bond length averages each kind of bond's median. The formation energy is from the elements' crystals and molecules, whose runs had their own cutoff and k-meshes, with no correction. The electrons' responses are plain r²SCAN's. The spectrum is of independent electrons on a finer mesh, with the empty bands raised by HSE06's shift. Tauc's line is fitted where α is 30,000 to 200,000 per cm, and no gap is given where it ends well below the cells' lowest transitions. The index is at 633 nm, from ε∞ in a finite field, with that spectrum's dispersion.", "check_against_measurements": {"summary": "Against measurements on dense films and bulk glasses of oxides and oxynitrides, this method's mean error, and its root-mean-square error in a change, were: density 1% low and 5% (45 cases); Young's modulus 18% low and 21% (29 cases); index 1% high and 3% (34 cases); dielectric constant κ 3% low and 37% (76 cases); Tauc gap 13% low and 23% (31 cases, and 1 with no value). Over amorphous materials of all sorts, they were 1% high and 2% for 50 bond lengths, and 1% high and 13% for 53 coordination numbers. No formation energy or thermal conductivity was compared.", "properties": {"density": {"bar": "met", "least_change_taken_as_resolved": "12%"}, "Young's modulus": {"bar": "missed, with an error in a change of 21% (23% among films), against a bar of 11% and 64% for predicting no change", "least_change_taken_as_resolved": "26%"}, "refractive index": {"bar": "missed, with an error in a change of 4.1% among films, against a bar of 3.5% and 19% for predicting no change", "least_change_taken_as_resolved": "7%"}, "dielectric constant κ": {"bar": "missed, with an error in a change of 37% (45% among films), against a bar of 15% and 90% for predicting no change", "least_change_taken_as_resolved": "57%"}, "Tauc gap": {"bar": "missed, with an error in a change of 23%, against a bar of 9% and 39% for predicting no change", "least_change_taken_as_resolved": "26%"}, "mean bond length": {"bar": "missed, with an error in a change of 2.7% among films, against a bar of 2% and 22% for predicting no change", "least_change_taken_as_resolved": "4%"}, "mean coordination number": {"bar": "missed, with an error in a change of 13% (15% among films), against a bar of 10% and 69% for predicting no change", "least_change_taken_as_resolved": "17%"}}}, "known_limit": "In the comparison with measurements, five of nine films with much La or Zr had a calculated κ of 1.6 to 1.8 times the measured one, though two of LaLuO₃ had a third too little. So a rise in κ that comes from adding either may not be real.", "atoms_in_the_cell": {"Hf": 18, "O": 66, "Zr": 15}, "density_g_per_cm3": 7.279, "youngs_modulus_gpa": 129.776, "mean_coordination": 6.333, "mean_bond_length_angstrom": 2.103, "formation_energy_ev_per_atom": -3.69, "static_dielectric_constant": 17.887, "refractive_index": 2.087, "tauc_gap_ev": 5.232, "bulk_modulus_gpa": 117.429, "shear_modulus_gpa": 49.314, "electronic_dielectric_constant": 4.22, "hse06_gap_between_levels_at_gamma_ev": 4.973, "failures": [], "structure_from_the_learned_potential": {"cubic_cell_side_angstrom": 10.884, "positions_angstrom": {"Hf": [[7.054, 0.409, 3.272], [8.182, 8.009, 2.566], [4.911, 0.156, 0.936], [3.043, 5.982, 3.62], [0.813, 3.759, 3.278], [7.541, 5.032, 1.392], [6.252, 5.88, 4.316], [2.471, 0.552, 8.86], [4.147, 7.351, 6.378], [10.38, 9.208, 7.676], [2.155, 3.033, 0.435], [1.635, 0.253, 1.772], [8.241, 3.137, 4.691], [5.406, 1.432, 6.078], [8.944, 6.274, 6.375], [1.197, 5.729, 6.472], [10.012, 9.77, 10.811], [5.358, 9.566, 8.471]], "O": [[8.948, 6.078, 2.427], [6.299, 9.966, 1.895], [0.912, 9.505, 0.847], [7.749, 7.307, 4.912], [2.804, 3.882, 2.361], [7.022, 2.548, 6.907], [3.556, 8.718, 7.856], [4.38, 10.756, 9.845], [9.114, 2.424, 9.121], [2.329, 8.107, 3.15], [9.911, 8.2, 9.469], [0.257, 4.256, 1.246], [9.564, 2.119, 6.428], [3.652, 0.791, 7.066], [8.964, 10.53, 6.372], [2.003, 4.433, 4.934], [8.857, 1.28, 3.873], [9.533, 10.647, 8.916], [8.582, 8.575, 0.694], [6.477, 0.151, 7.595], [5.773, 8.56, 6.683], [7.658, 4.828, 5.739], [1.563, 0.934, 10.684], [4.632, 7.205, 4.433], [3.78, 7.698, 10.357], [9.901, 3.89, 4.036], [3.378, 9.996, 1.625], [3.9, 1.941, 4.623], [3.471, 1.642, 1.485], [9.533, 0.611, 0.744], [0.577, 3.237, 9.87], [5.453, 4.305, 1.267], [6.392, 2.152, 4.361], [0.323, 9.574, 5.797], [5.984, 1.582, 1.911], [8.237, 9.611, 3.839], [0.617, 7.354, 7.67], [1.769, 3.87, 7.364], [4.508, 3.268, 6.996], [6.681, 6.304, 10.862], [0.975, 1.98, 4.733], [3.715, 6.487, 1.778], [1.286, 9.67, 8.852], [2.308, 7.068, 5.395], [4.624, 4.684, 4.014], [6.695, 8.628, 9.419], [3.194, 2.398, 9.507], [6.128, 10.646, 4.966], [7.859, 5.767, 8.165], [1.146, 1.418, 7.524], [10.284, 4.856, 7.126], [10.305, 8.042, 2.66], [1.231, 7.117, 10.884], [8.325, 3.273, 0.982], [0.606, 10.464, 3.427], [2.992, 4.756, 10.493], [9.174, 5.774, 10.815], [10.588, 6.72, 5.311], [6.565, 6.783, 2.544], [0.749, 2.091, 1.918], [1.048, 5.872, 2.996], [5.282, 4.842, 9.123], [5.436, 5.831, 6.436], [7.164, 4.272, 3.317], [8.681, 8.114, 7.196], [2.913, 6.148, 7.793]], "Zr": [[8.355, 1.071, 7.777], [7.454, 9.197, 5.739], [2.493, 2.374, 5.985], [8.143, 7.184, 9.676], [4.738, 3.033, 2.81], [4.734, 5.836, 0.14], [3.453, 4.146, 8.582], [0.653, 8.245, 4.175], [2.082, 7.746, 9.013], [10.65, 6.224, 1.289], [10.76, 3.06, 7.996], [6.407, 4.472, 7.491], [10.456, 0.5, 4.913], [2.63, 8.119, 1.176], [9.925, 2.512, 0.315]]}}, "structure_relaxed_by_dft": {"cubic_cell_side_angstrom": 10.874, "positions_angstrom": {"Hf": [[7.055, 0.417, 3.277], [8.149, 8.02, 2.57], [4.922, 0.136, 0.932], [3.037, 5.973, 3.611], [0.81, 3.754, 3.268], [7.533, 5.026, 1.386], [6.242, 5.872, 4.313], [2.474, 0.547, 8.849], [4.136, 7.35, 6.364], [10.381, 9.206, 7.668], [2.16, 3.028, 0.426], [1.651, 0.254, 1.764], [8.237, 3.144, 4.691], [5.399, 1.43, 6.071], [8.932, 6.272, 6.364], [1.187, 5.721, 6.455], [10.015, 9.745, 10.802], [5.353, 9.541, 8.466]], "O": [[8.926, 6.089, 2.423], [6.325, 9.938, 1.904], [0.925, 9.488, 0.859], [7.731, 7.307, 4.904], [2.79, 3.88, 2.358], [7.008, 2.538, 6.903], [3.547, 8.708, 7.856], [4.38, 10.753, 9.83], [9.1, 2.423, 9.13], [2.339, 8.101, 3.149], [9.924, 8.183, 9.457], [0.217, 4.252, 1.262], [9.551, 2.135, 6.433], [3.648, 0.794, 7.051], [8.965, 10.534, 6.372], [2.0, 4.436, 4.927], [8.851, 1.299, 3.862], [9.532, 10.635, 8.917], [8.584, 8.538, 0.684], [6.463, 0.144, 7.596], [5.771, 8.547, 6.68], [7.638, 4.824, 5.739], [1.575, 0.91, 10.668], [4.624, 7.197, 4.42], [3.791, 7.704, 10.345], [9.901, 3.911, 4.063], [3.396, 9.984, 1.64], [3.893, 1.92, 4.605], [3.477, 1.635, 1.47], [9.542, 0.593, 0.756], [0.581, 3.215, 9.876], [5.453, 4.302, 1.274], [6.381, 2.165, 4.354], [0.325, 9.564, 5.786], [5.974, 1.565, 1.914], [8.247, 9.621, 3.852], [0.615, 7.358, 7.646], [1.749, 3.871, 7.36], [4.489, 3.274, 6.967], [6.673, 6.297, 10.843], [0.973, 1.987, 4.714], [3.706, 6.472, 1.772], [1.286, 9.661, 8.847], [2.298, 7.063, 5.384], [4.62, 4.675, 4.009], [6.717, 8.638, 9.413], [3.19, 2.393, 9.485], [6.129, 10.643, 4.968], [7.842, 5.776, 8.15], [1.147, 1.418, 7.518], [10.268, 4.864, 7.134], [10.277, 8.056, 2.66], [1.24, 7.097, 0.006], [8.283, 3.244, 0.982], [0.617, 10.459, 3.422], [2.978, 4.756, 10.476], [9.162, 5.746, 10.806], [10.575, 6.707, 5.296], [6.548, 6.776, 2.536], [0.761, 2.092, 1.9], [1.04, 5.881, 2.99], [5.271, 4.838, 9.115], [5.421, 5.831, 6.432], [7.177, 4.281, 3.317], [8.689, 8.114, 7.176], [2.903, 6.141, 7.775]], "Zr": [[8.344, 1.068, 7.783], [7.455, 9.193, 5.747], [2.49, 2.371, 5.974], [8.144, 7.175, 9.677], [4.725, 3.018, 2.81], [4.728, 5.827, 0.14], [3.439, 4.147, 8.566], [0.655, 8.228, 4.169], [2.069, 7.728, 9.004], [10.626, 6.234, 1.294], [10.741, 3.062, 7.994], [6.401, 4.466, 7.485], [10.449, 0.495, 4.897], [2.64, 8.115, 1.179], [9.906, 2.511, 0.329]]}}, "run_times": ["melt and quench on the learned potential PET-MAD-S 1.6, 6 runs (99 to 102 atoms): 3,356 to 3,917 s each on 4 vCPUs (Intel Xeon).", "r²SCAN+rVV10 relaxation in VASP, 6 runs (99 to 102 atoms): 248 to 521 s each on 16 vCPUs (AMD EPYC, Intel Xeon).", "r²SCAN response to a field in VASP, 4 runs (99 to 102 atoms): 916 to 1,158 s each on 16 vCPUs (Intel Xeon).", "r²SCAN+rVV10 force constants in VASP, 4 runs (99 to 102 atoms): 535 to 755 s each on 16 vCPUs (AMD EPYC, Intel Xeon).", "r²SCAN+rVV10 elastic constants in VASP, 5 runs (99 to 102 atoms): 975 to 1,605 s each on 16 vCPUs (AMD EPYC, Intel Xeon).", "HSE06 levels in VASP, 4 runs (99 to 102 atoms): 173 to 360 s each on 16 vCPUs (AMD EPYC, Intel Xeon).", "r²SCAN optical spectrum in VASP, 4 runs (99 to 102 atoms): 589 to 939 s each on 16 vCPUs (AMD EPYC, Intel Xeon).", "r²SCAN+rVV10 elastic constants in VASP, with no result: 1,509 s on 16 vCPUs (AMD EPYC)."]}